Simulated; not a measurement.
{"formula": "Cs4NaNp3O12", "space_group": "Immm", "property": "relaxed structure and formation energy", "method": {"name": "r²SCAN", "program": "dft", "known_error": "On compounds of Pa to Cm in our tests, with or without rVV10, it missed over 50 measured formation enthalpies by 0.07 to 0.08 eV per atom and 147 volumes by 2.2% on average."}, "notes": ["A learned potential took the relaxation's first steps, and DFT finished it. No distortion of lower symmetry was looked for, except any that an order of spins or orbitals brings, so the crystal may be unstable against one.", "The values with spin–orbit coupling rest on a further run, with no atom moved and the spins started along c. All the others leave it out. With Pa to Cm we haven't tested the coupling's effect on the formation energy against measurement, and it can differ much between functionals and between programs.", "The hull is built from a list of measured and predicted phases of these elements, in the same method. Most of those were relaxed by a learned potential and then loosely by DFT, which in a few left the potential's cell as it was.", "In our tests the cohesive energies of Th to Cm missed by up to 1 eV per atom.", "A label such as Np1 counts that element's sites, in the structure's order.", "The formation energy is relative to bcc Cs, bcc Na, α-Np and O₂ molecules.", "Our list of phases has no other structure of this formula, so none was compared.", "A partly filled 5f shell has several states in r²SCAN, and a calculation can end in one that is up to 0.1 eV per atom above the lowest, with another gap and another ranking of the magnetic orders. An order of the 5f electrons can distort a crystal far more here than it really does: in our tests it strained a cubic one by 3.5%.", "The moments on neptunium are the spins alone, without the orbital moment, which opposes the spin and is usually as large or larger. The real moments on neptunium, and their order, may be quite different, or they may vanish.", "Neptunium has no stable isotope, so this crystal is radioactive.", "Its two gaps alone don't show whether spin–orbit coupling has inverted the bands.", "With spin–orbit coupling a gap in r²SCAN is usually too narrow, unless the bands are inverted, so it needn't be nearer the real one than the gap without.", "r²SCAN can choose the wrong magnetic order, or give one to a crystal that really has none."], "caution": "Some of these results are doubtful; see the notes after them.", "structure": {"cell": {"a": 8.819, "b": 8.861, "c": 8.952}, "sites": [["Cs", "8k", 0.25, 0.25, 0.25], ["Na", "2a", 0, 0, 0], ["Np", "2b", 0, 0.5, 0.5], ["Np", "2c", 0.5, 0.5, 0], ["Np", "2d", 0.5, 0, 0.5], ["O", "4e", 0.2881, 0, 0], ["O", "4f", 0.2577, 0.5, 0], ["O", "4g", 0, 0.2896, 0], ["O", "4h", 0, 0.2662, 0.5], ["O", "4i", 0, 0, 0.2919], ["O", "4j", 0.5, 0, 0.2755]], "relaxed_in": "r²SCAN", "before_relaxation": {"source": "a calculated one from the Alexandria database", "space_group": "Im-3m", "cell": {"a": 8.912}, "sites": [["Cs", "8c", 0.25, 0.25, 0.25], ["Na", "2a", 0, 0, 0], ["Np", "6b", 0, 0.5, 0.5], ["O", "12d", 0.25, 0, 0.5], ["O", "12e", 0.2889, 0, 0]]}}, "values": {"formation_energy_eV_per_atom": -2.668, "energy_above_hull_meV_per_atom": 11, "cohesive_energy_eV_per_atom": 5.22, "band_gap_eV": 0.42, "gap_is_direct": false, "least_direct_gap_eV": 0.47, "density_g_per_cm3": 6.92, "volume_Å3_per_atom": 17.49, "magnetic_order": "ferrimagnetic", "kind_of_order_is_decided_in_this_method": true, "net_moment_μB_per_formula_unit": 0.0, "formation_energy_with_spin_orbit_eV_per_atom": -2.701, "band_gap_with_spin_orbit_eV": 0.26, "dimensions_of_bonding": 3, "is_polar": false, "nearest_neighbours_Å": {"Np–O": 1.86, "Na–O": 2.54, "Cs–O": 3.13}, "neighbours": {"Cs": "12 O at 3.13 to 3.17 Å [CsO₁₂ cuboctahedron]", "Na": "6 O (2 at 2.54, 2 at 2.57 and 2 at 2.61 Å) [NaO₆ octahedron]", "Np1": "6 O (2 at 1.87, 2 at 2.07 and 2 at 2.47 Å) [NpO₆ octahedron, uneven bonds]", "Np2": "6 O (2 at 1.86, 2 at 2.14 and 2 at 2.36 Å, the nearest two 180° apart) [NpO₆ octahedron, uneven bonds]", "Np3": "6 O (2 at 1.86, 2 at 2.01 and 2 at 2.27 Å) [NpO₆ octahedron, uneven bonds]", "O1, O3 and O5": "1 Np at 1.86 to 1.87 Å, 1 Na at 2.54 to 2.61 Å and 4 Cs at 3.15 to 3.17 Å", "O2": "2 Np at 2.14 and 2.27 Å (180° apart) and 4 Cs at 3.15 Å", "O4 and O6": "2 Np (1 at 2.01 to 2.07 and 1 at 2.36 to 2.47 Å) (180° apart) and 4 Cs at 3.13 to 3.14 Å"}, "shortest_distances_of_other_pairs_Å": {"Cs–Na": 3.84, "Cs–Np": 3.84}, "lowest_mixture_of_other_formulas": [{"formula": "Cs2NpO4", "space_group": "I4/mmm", "share_of_atoms": 0.525, "formation_energy_eV_per_atom": -2.701, "structure_is_from": "the Materials Project"}, {"formula": "CsNpO4", "space_group": "P2_1/c", "share_of_atoms": 0.3, "formation_energy_eV_per_atom": -2.639, "structure_is_by_analogy": true}, {"formula": "Na2NpO4", "space_group": "Pbam", "share_of_atoms": 0.175, "formation_energy_eV_per_atom": -2.678, "structure_is_by_analogy": true}], "energy_above_that_mixture_meV_per_atom": 11}, "notes_on_the_results": {"notes": ["The crystal's relaxation began in space group Im-3m with 20 atoms in the primitive cell, and didn't keep that symmetry.", "Through its 6 O, Na shares corners with 6 Np. Through its 6 O, each Np shares corners with 2 Na and 4 Np (Np–O–Np 180°). That count leaves out Cs.", "Its opposed Np moments are equal, as in an antiferromagnet, and it counts as ferrimagnetic only because no symmetry relates their sites.", "The starting structure's symmetry leaves electrons in a partly filled degenerate level, so strains that split it were tried too, and led to this state.", "Spin–orbit coupling, which the search of orders leaves out, splits an f shell's levels by itself, so the real crystal may gain nothing by distorting.", "The band gap is indirect, from Γ to the zone-boundary point k = (0, 0, 1). Both edges of the gap belong to the spin of the positive moments. The least direct gap within one spin lies at the zone-boundary point k = (0, 0, 1). r²SCAN puts the filled 5f levels of neptunium too high and the empty ones too low, so the real gap may be much wider than r²SCAN's, as it was by 1.5 to 2 eV in our tests of three dioxides. Here k is in the reciprocal axes of the conventional cell."]}, "run_times": {"relaxation_and_ground_state": ["The learned potential PET-OMat, first guess at the structure, which DFT may not use (20 atoms): 6 s on 4 vCPUs (Intel Xeon).", "r²SCAN single point, 17 runs (20 atoms): from 16 s (4×4×4 k-mesh, light settings) to 73 s (32 k-points, spin-polarised, light settings) on 4 vCPUs, summing to 13 min.", "r²SCAN single point, 25 runs (spin-polarised): from 12 s to 2.2 min (both of those: 40 atoms, 32 k-points, light settings) on 16 vCPUs, summing to 23 min.", "r²SCAN relaxation, 3 runs (20 atoms, 5×5×5 k-mesh, spin-polarised): from 29 s (5 steps) to 7.9 min (29 steps) on 16 vCPUs, summing to 13 min.", "r²SCAN single point with band energies, 3 runs (20 atoms, spin-polarised): from 29 s (32 k-points, bands at 11 k-points) to 39 s (108 k-points, bands at 92 k-points) on 16 vCPUs, summing to 1.7 min.", "r²SCAN+SOC single point with band energies, 2 runs (20 atoms, 32 k-points): 81 s (bands at 11 k-points) and 8.0 min (with a search for the band edges over many further k-points) on 16 vCPUs.", "Together these used 13 vCPU-hours."]}}